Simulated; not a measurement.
{"formula": "Co6Zn5Ge", "space_group": "P2/m", "property": "band gap", "method": {"name": "HSE06, without phonons or spin–orbit coupling", "program": "dft", "known_error": "In our tests HSE06 closed several narrow gaps, of up to 0.3 eV, and an optical one of 0.75 eV. A zero can also be false where the real crystal has a lower symmetry."}, "notes": ["The remaining notes are on the crystal's structure and ground state.", "r²SCAN puts the magnetic metals Cr, Fe and Co too low in energy beside many of their compounds, so one that has been made can seem unstable, most of all where that element is among its competing phases.", "r²SCAN can give a metal moments that are too large, or that the real one lacks, and can choose the wrong order."], "caution": "The crystal's structure or ground state is in some doubt; see the notes after the results.", "values": {"band_gap_eV": 0.0}, "structure": {"cell": {"a": 4.343, "b": 5.348, "c": 6.357, "beta": 95.45}, "sites": [["Co", "2i", 0, 0.2542, 0], ["Co", "4o", 0.3377, 0.2507, 0.6714], ["Zn", "1d", 0.5, 0, 0], ["Zn", "2m", 0.1635, 0, 0.3361], ["Zn", "2n", 0.1666, 0.5, 0.3429], ["Ge", "1e", 0.5, 0.5, 0]], "relaxed_in": "r²SCAN", "starting_structure": "a calculated one from the Alexandria database"}, "ground_state": {"method": "r²SCAN", "program": "dft", "energy_above_hull_meV_per_atom": 85, "band_gap_eV": 0.0, "magnetic_order": "ferromagnetic", "kind_of_order_is_decided_in_this_method": false}, "notes_on_the_results": {"notes": ["Neither spin has a gap at the Fermi level in HSE06.", "The remaining notes are on the crystal's structure and ground state.", "The crystal's relaxation began in space group Cmmm with 12 atoms in the primitive cell, and didn't keep that symmetry.", "The magnetic order is undecided, since an order that lay near or below parallel spins in rougher runs has no final run on this structure."]}, "run_times": {"this_property": ["HSE06 single point with band energies (12 atoms, 96 k-points, bands at 11 k-points, spin-polarised): 2.1 min on 16 vCPUs (AMD EPYC).", "HSE06 single point (12 atoms, 96 k-points, spin-polarised): 78 s on 16 vCPUs (AMD EPYC).", "Together these used 54 vCPU-minutes."]}}